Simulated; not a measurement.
{"formula": "Tl2Ba2CuO6", "space_group": "Cmce", "property": "magnetic ground state among collinear orders", "method": {"name": "r²SCAN", "program": "dft", "known_error": "On oxides and halides that come out as metals without a U in our tests, it told rightly whether a magnet has a net moment or is an antiferromagnet in 25 of 44, and gave moments to 32 of 38 that have no magnetic order. Its competing phases and elements may have used any of our builds. Put on one zero, their energies agreed within 0.13 meV per atom in nine of ten, but about one magnetic run in fifty ended in another state."}, "notes": ["The moments are spins alone, and a site's is that within a sphere whose radius is about 0.4 of its atom's shortest bond.", "The values with spin–orbit coupling rest on a further run, with no atom moved and the spins started along c. All the others leave it out.", "Without a U, r²SCAN can turn an insulating oxide or halide with moments into a metal.", "r²SCAN can give a metal moments that are too large, or that the real one lacks, and can choose the wrong order."], "caution": "Some of these results are doubtful; see the notes after them.", "values": {"magnetic_order": "antiferromagnetic", "kind_of_order_is_decided_in_this_method": true, "net_moment_μB_per_formula_unit": 0.0, "site_moments_μB": {"Cu": [0.45, -0.45]}, "with_spin_orbit": {"sizes_of_spin_moments_μB": {"Cu": 0.44}}, "without_it_on_the_same_k_points": {"sizes_of_spin_moments_μB": {"Cu": 0.44}}, "list_of_orders": [{"order": "the ground state's order (spins opposed in all of the Cu–Cu pairs at 3.86 Å and none at 12.13 Å)", "energy_meV_per_magnetic_atom": -27}, {"order": "spins opposed in all of the Cu–Cu pairs at 3.86 Å and all at 12.13 Å", "energy_meV_per_magnetic_atom": -27}, {"order": "spins opposed in half of the Cu–Cu pairs at 3.86 Å and half at 12.13 Å (0.3 μB on Cu)", "energy_meV_per_magnetic_atom": -5.5}, {"order": "spins opposed in half of the Cu–Cu pairs at 3.86 Å and none at 12.13 Å (0.2 μB on Cu)", "energy_meV_per_magnetic_atom": -2.7}, {"order": "parallel spins (0.1 μB on Cu)", "energy_meV_per_magnetic_atom": 0}]}, "structure": {"cell": {"a": 5.449, "b": 23.577, "c": 5.501}, "sites": [["Tl", "8f", 0, 0.202, 0.014], ["Ba", "8f", 0, 0.0807, 0.5007], ["Cu", "4a", 0, 0, 0], ["O", "8e", 0.25, 0, 0.25], ["O", "8f", 0, 0.1172, 0.0011], ["O", "8f", 0, 0.2119, 0.4598]], "relaxed_in": "r²SCAN", "starting_structure": "a measured one from the Crystallography Open Database"}, "ground_state": {"method": "r²SCAN", "program": "dft", "energy_above_hull_meV_per_atom": 0}, "notes_on_the_results": {"notes": ["By their coarse meshes of k-points, the list's energies can be several meV off.", "Spins are opposed in all of the Cu–Cu pairs at 3.87 Å and in none at 5.45 Å. The spins form alternating (001) layers, 2.8 Å apart. The pairs that O bridges at over 140° are Cu–O–Cu at 3.87 Å (180°), all opposed.", "This is the lowest state found from ten collinear starts. The list's distances and energies, per Cu, are from rougher runs with fewer k-points, on the structure relaxed from parallel spins. With the two compared states relaxed and with the full k-points, this state lies 32 meV per Cu below the state without moments. The list leaves out further states, from −2.7 up."]}}